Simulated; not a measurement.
{"defect": "a dangling bond on Ge, backed by three Ge", "passivant": "OH", "place": "1.4 Å into the Ge from interface 2, Ge(001) under GeO₂", "stack": "GeO₂ on Ge(001)", "series": ["one dangling bond's passivants (at H102, a dangling bond on Ge, backed by three Ge) in a stack of GeO₂ on Ge(001), by the passivant", "OH on the dangling bonds in a stack of GeO₂ on Ge(001)"], "model": "The clean cell has 193 atoms and is 11.4 × 11.4 Å in the plane. It repeats 18 Å of Ge and 11 Å of amorphous GeO₂, with no vacuum. In the plane the Ge has r²SCAN's lattice constant (a = 5.677 Å). The film is one small, fully bonded network of about 3.6 g/cm³, which stands in for the glass. The channel's atoms with one, two and three bonds to O number 4, 4 and 0 at interface 1, and 1, 4 and 3 at interface 2. The cell is one of 48 networks that were annealed by switching bonds under a model of springs, with six H atoms on chosen sorts of site. The learned potential PET-MAD relaxed the lowest, and r²SCAN chose among eight for a low energy, a clean gap, a small field in the channel and a usual density. The cell was aged until 47 anneals and pushes with PET-MAD proposed nothing that r²SCAN put 0.01 eV lower. r²SCAN then relaxed its atoms and its period. A real interface has many local structures, and this is only one.", "method": "Plane-wave PAW DFT in our DFT code, with waves that fade out about a cutoff of 510 eV and end at 561, the one k-point (¼, ¼, ¼) and 0.01 eV of Gaussian smearing. The meta-GGA r²SCAN and the screened hybrid HSE06 each relaxed all the atoms, at a fixed lattice. The learned potential PET-MAD, which knows no charge, relaxed 11 starts of the bare defect and 48 with the passivant, and proposed their forms. Rough neutral single points, and then the relaxed states' orbitals, suggested which charges could be stable with the Fermi level between about -1.6 and 2.0 eV on HSE06's scale below. No charge past ±4 was tried, nor past ±2 in a cell that differs from the clean one only by an O atom or an added H. r²SCAN relaxed the likeliest forms, and any that were built by rule, with the charge +1, 0 or −1 when bare and 0 with the passivant. In each charge that the passivated one held, it also relaxed any new form among the lowest two that another learned potential found from those forms and 32 or more distortions. For the passivated defect that search had two rounds, whose starts and forms are counted together, repeats included. The second had more and other distortions, and handed up to twice as many forms to r²SCAN. HSE06 relaxed the lowest of them, and further starts. Each charge's lowest state was then solved again with a free spin and a search for lower electronic states. A charge counts only if it stays at the defect, and its periodic images are removed by this study's own solution of Komsa and Pasquarello's model for layered dielectrics. The single points are only of the charges that HSE06 holds. So small a cell can't show a shallow level. A layer's band edges are calculated apart, in the same functional on a k-mesh, and lined up by the potential at its inner atoms. They are the bulk material's, and lack a thin layer's confinement, though a monolayer's are those of the lone sheet. A crystal's have r²SCAN's shift from spin–orbit coupling, which nothing else has, and a glass's lie in the tails of its bands. No energy has vibrations or temperature.", "known_errors": "Against 10 measured activation energies of H₂'s reaction with dangling bonds and of the H's loss, with zero-point terms, HSE06 was 0.35 eV off on average (16% of their size). That missed our marks, but beat predicting no change between like cases. The others' mean misses were: HISS 0.36 eV (17%), r²SCAN 0.39 eV (18%). At the Si and Ge of a channel, its barriers counted from H₂ in the gas were on average 0.33 eV too low (21%), and its energies to free an H atom 0.48 eV too high (18%). Some of the measured barriers count from H₂ dissolved in the oxide, which could move that first error by 0.1 eV (6%) either way. Those are all in Si, SiGe, SiC or SiO₂, and no other material's, passivant's or step's energy was checked. r²SCAN's anharmonic X–H stretches were on average 2.6% from 12 measured ones, some of them on free surfaces. That failed our check, as it did no better between like cases than predicting no change. Against 10 measured levels of dangling bonds at Si and SiC under SiO₂, HSE06 was 0.58 eV off on average (28% of the gap). That failed our check, as it did no better between like cases than predicting no change. On Si its +1/0 levels were on average 0.31 eV too low (28%), and its 0/−1 levels 0.13 eV too high (12%). On SiC those of a C adatom over a second-layer C, which may not be the measured centre, were 2.01 eV too high (62%). Against 46 measured levels of main-group defects in bulk crystals, placed in the middle of such stacks' channels, HSE06 gave a value for 43, and was 0.13 eV off on average (7% of the gap). That missed our marks, but beat predicting no change between like cases. Against 24 measured levels of transition metals placed likewise, HSE06 was 0.18 eV off on average (13% of the gap). That passed our check. Against 9 measured levels in insulators, which are less surely assigned, HSE06 gave a value for 7, and was 0.54 eV off on average (8% of the insulator's calculated gap), mostly too low. That missed our marks, but beat predicting no change between like cases. Against 36 measured valence offsets at insulators, HSE06 was 0.73 eV off on average (36% of their size), mostly too low. That missed our marks, but beat predicting no change between like cases. HSE06's isotropic hyperfine couplings were a median of 22% from 9 measured ones. That missed our marks, but beat predicting no change between like cases. This stack's HSE06 barrier for holes from Ge into amorphous GeO₂, as a mean over its interfaces, is 0.64 eV (16%) under the median of 3 laboratories' measurements, which span 0.9 eV. A 4×4 k-mesh moved r²SCAN's formation energies of seven defects by up to 0.03 eV (about 1%) in a stack on Si that is 12 Å wide, and a Si vacancy's by 0.18 eV (about 5%) in one of 11 Å. The search for forms had one round unless the method says two, and it can miss a lower one, above all in a glass. After one round, a harder search put some charge over 0.1 eV lower in r²SCAN in 18 of 70 random defects, by 0.55 eV on average (19% of those formation energies) and up to 1.3. After two, a third round did so in 8 of 50 others, by 0.47 eV on average (23% of those formation energies) and up to 1.0. A state with fewer than two unpaired electrons had our DFT code's light search for lower electronic states, and its standard one lowered none of 180 such states. In 139 defects, VASP's r²SCAN levels on the same structures differed by 0.02 eV on average (0.8% of the first layer's HSE06 gap). In 73 cases drawn at random, a wider search from another seed found a passivated form over 0.1 eV lower in r²SCAN for 21, by up to 3.44 eV (74% of its binding energy). In 69 cases, VASP's r²SCAN binding energy on the same structures differed by 0.03 eV on average (0.5%).", "notes": ["The stack was built round an H atom at this site, so a larger passivant may have less room than one that was there as the insulator grew.", "In each charge the search preferred forms in which the passivant stays as a cap on that atom. One with other bonds can be lower.", "In HSE06 the passivant isn't only a cap, as it also bonds to other atoms: in charge 0, Ge123. Such a charge's energies aren't those of one bond.", "Bare: At a level outside the gap of Ge, one of the two charges would in time give its carrier to those bands. It stays at the defect here, since this thin cell's gap is wider or its own atoms hold it.", "With the passivant: No other charge was run, as no form had an orbital at the defect that could take one in that range. This cell can't show a shallow level.", "With the passivant: In charge 0 it lies 0.3 Å into the Ge from interface 2, Ge(001) under GeO₂."], "conventions": "Edges, levels and orbitals count from each functional's own valence edge of Ge, where that layer comes nearest to the bare defect. A built-in field makes that edge vary with depth, which moves any energy that changes the charge. A binding energy is what it takes to remove the passivant, and a reaction energy is negative where passivation gives energy off. An energy at an edge or at mid-gap has the Fermi level there in Ge, and each defect in its lowest held charge. Atoms keep their numbers in the clean stack, added ones follow those, and z runs across the layers. Each near atom is at its periodic image nearest the defect, so a bond may cross the cell's edge. An IAO charge is an atom's charge in our DFT code's intrinsic atomic orbitals.", "band_edges_eV": {"HSE06": {"Ge": {"valence": 0.0, "conduction": 0.67}, "amorphous GeO₂": {"valence": -3.17, "conduction": 2.01}}, "HISS": {"Ge": {"valence": 0.0, "conduction": 0.93}, "amorphous GeO₂": {"valence": -3.66, "conduction": 2.62}}, "TASK": {"Ge": {"valence": 0.0, "conduction": 0.73}, "amorphous GeO₂": {"valence": -2.78, "conduction": 2.45}}, "r²SCAN": {"Ge": {"valence": 0.0, "conduction": 0.26}, "amorphous GeO₂": {"valence": -2.48, "conduction": 1.46}}, "G₀W₀ from HSE06, in the bulk crystal, on HSE06's scale, with no like correction to the defect's levels": {"known_error": "G₀W₀'s edges aren't shown to be better than the hybrids'.", "Ge": {"valence": -0.51, "conduction": 0.27}}}, "binding_energy_eV": {"against a free OH radical": {"with both in charge 0": {"HSE06": 3.18, "HISS": 3.25, "r²SCAN": 3.35}, "at the valence edge": {"HSE06": 3.18, "HISS": 3.25, "r²SCAN": 3.27}, "at mid-gap": {"HSE06": 2.97, "HISS": 3.14, "r²SCAN": 3.14}, "at the conduction edge": {"HSE06": 2.64, "HISS": 2.68, "r²SCAN": 3.01}}}, "reaction_energy_at_mid-gap_eV": {"exchanging atoms with O₂ molecules and H₂ molecules": {"HSE06": -2.58, "HISS": -2.91, "r²SCAN": -2.69}, "from H₂O, giving off 1/2 H₂": {"HSE06": 0.03, "HISS": -0.15, "r²SCAN": -0.21}}, "effect on the gap of Ge": {"bare, it has a deep level in the gap; with the passivant, it is neutral across the gap": ["HSE06", "HISS"], "bare, it has the charge −1 across the gap, as a fixed charge or an ionised acceptor; with the passivant, it is neutral across the gap": ["r²SCAN"]}, "lowest_held_charges_as_the_Fermi_level_rises_through_that_gap": {"bare": {"HSE06": ["0", "−1"], "HISS": ["0", "−1"], "TASK": ["0", "−1"], "r²SCAN": ["−1"]}, "passivated": {"HSE06": ["0"], "HISS": ["0"], "r²SCAN": ["0"]}}, "charge_transition_levels_eV": {"bare": {"+1/0": {"HSE06": -0.31, "HISS": -0.3, "TASK": -0.68, "r²SCAN": -0.46}, "0/−1": {"HSE06": 0.12, "HISS": 0.36, "TASK": 0.06, "r²SCAN": -0.07}}, "passivated": "No deep level was found."}, "agreement_of_the_functionals": {"spread_of_the_binding_energy_at_mid-gap": "0.17 eV, or 6% of HSE06's binding energy", "all_give_the_reaction_with_the_elements_one_sign": true, "all_give_one_effect_on_the_gap": false}, "bare_at_mid-gap_in_HSE06": [{"charge": "−1", "net_spin_moment_mu_B": 0, "atoms": [{"atom": "Ge4", "bonds_angstrom": {"Ge15": 2.531, "Ge10": 2.557, "Ge3": 2.623}, "bond_angles_degrees": [92.8, 101.0, 101.4], "iao_charge": -0.02, "iao_charge_in_the_clean_stack": 0.12}], "largest_move_of_a_host_atom_angstrom": {"within 5 Å": 0.46, "beyond": 0.07}, "localised_orbitals": [{"eV": -0.22, "spin": "both", "filling": 1.0, "share_on_the_near_atoms": 0.64, "largest_shares": {"Ge4": 0.28, "Ge15": 0.07, "Ge3": 0.07, "Ge10": 0.05}}], "included_correction_for_periodic_images_eV": 0.04}], "passivated_in_HSE06": [{"charge": "0", "net_spin_moment_mu_B": 0, "atoms": [{"atom": "O194", "bonds_angstrom": {"H195": 0.982, "Ge4": 1.831, "Ge123": 2.089}, "bond_angles_degrees": [110.0, 115.7, 120.4], "iao_charge": -0.71}, {"atom": "H195", "bonds_angstrom": {"O194": 0.982}, "iao_charge": 0.39}, {"atom": "Ge4", "bonds_angstrom": {"O194": 1.831, "Ge15": 2.488, "Ge10": 2.492, "Ge3": 2.557}, "bond_angles_degrees": [101.7, 104.8, 105.5, 112.3, 112.7, 119.8], "iao_charge": 0.47, "iao_charge_in_the_clean_stack": 0.12}], "new_bonds_angstrom": {"Ge4–O194": 1.83, "Ge123–O194": 2.09, "O194–H195": 0.98}, "largest_move_of_a_host_atom_angstrom": {"within 5 Å": 0.55, "beyond": 0.15}, "included_correction_for_periodic_images_eV": 0.0, "near_atoms_angstrom": {"O194": [0.06, 0.31, -0.49], "H195": [0.53, -0.52, -0.72], "Ge4": [-0.59, 0.21, 1.22], "Ge123": [0.95, 2.08, -1.18], "O173": [1.57, -1.81, -1.43], "O171": [-0.78, 2.54, -1.02], "O162": [2.31, 0.93, -1.55], "Ge15": [1.33, -0.59, 2.58], "Ge3": [-2.41, -1.57, 0.97], "O154": [1.49, 2.66, 0.39], "Ge113": [2.38, -0.57, -2.4], "Ge10": [-1.41, 2.27, 2.36], "O163": [-1.8, -2.01, -2.61], "Ge111": [2.07, -3.14, -0.38], "Ge7": [3.06, -1.85, 1.41], "O132": [1.24, -0.46, -3.7], "O184": [0.57, -4.04, -0.15], "Ge120": [-2.27, 3.03, -1.72], "O159": [1.33, 3.23, -2.47], "Ge20": [-0.01, -2.05, 3.99], "Ge19": [-2.88, 0.91, 3.84]}}], "hydrogen's_vibrations_in_r²SCAN": {"charge": "0", "stretches_with_only_that_bond's_atoms_moving_per_cm": [{"bond": "O194–H195", "length_angstrom": 0.987, "with_H": {"harmonic": 3288, "anharmonic_fundamental": 2963}, "with_D": {"harmonic": 2394, "anharmonic_fundamental": 2224}}]}, "higher_forms_with_the_passivant": {"charge 0": {"HSE06": [{"eV_higher": 0.08, "net_spin_moment_mu_B": 0, "new_bonds_angstrom": {"Ge4–O194": 1.79, "O194–H195": 0.96}}], "r²SCAN": [{"eV_higher": 0.09, "net_spin_moment_mu_B": 0, "new_bonds_angstrom": {"Ge4–O194": 1.84, "Ge123–O194": 2.22, "O194–H195": 0.97}}]}}, "run_times": ["r²SCAN relaxation in our DFT code, 10 runs (192 to 193 atoms): 119 to 447 s each on 16 vCPUs (AMD EPYC, Intel Xeon).", "search of the defect's forms with the learned potential PET-MAD, 3 runs (192 to 194 atoms): 175 to 205 s each on 16 vCPUs (AMD EPYC, Intel Xeon).", "r²SCAN single point with a search for lower states in our DFT code, 4 runs (192 to 193 atoms): 159 to 377 s each on 16 vCPUs (AMD EPYC, Intel Xeon).", "r²SCAN rough single points on the proposed forms in our DFT code, 3 runs (192 to 194 atoms): 76 to 177 s each on 16 vCPUs (AMD EPYC, AMD EPYC 9755, Intel Xeon).", "HSE06 relaxation in our DFT code (193 atoms): 317 s on 32 vCPUs (AMD EPYC).", "HSE06 single point with a search for lower states in our DFT code, 4 runs (192 to 193 atoms): 43 to 49 s each on one H200.", "HSE06 relaxation in our DFT code, 3 runs (192 atoms): 15 to 25 s each on one H200.", "HISS single point with a search for lower states in our DFT code, 4 runs (192 to 193 atoms): 60 to 92 s each on one H200.", "TASK single point with a search for lower states in our DFT code, 4 runs (192 to 193 atoms): 150 to 349 s each on 16 vCPUs (AMD EPYC, Intel Xeon).", "r²SCAN relaxation in our DFT code, 3 runs (194 atoms): 13 to 15 s each on one H100.", "relaxations with a learned potential, and not DFT, 2 runs (194 atoms): 5 to 9 s each on one shared H100.", "r²SCAN single point with a search for lower states in our DFT code (194 atoms): 13 s on one H100.", "HSE06 relaxation in our DFT code, 2 runs (194 atoms): 18 to 21 s each on one H100.", "HSE06 single point with a search for lower states in our DFT code (194 atoms): 43 s on one H100.", "HISS single point with a search for lower states in our DFT code (194 atoms): 57 s on one H100.", "r²SCAN displacements of hydrogen in our DFT code (194 atoms): 563 s on 16 vCPUs (AMD EPYC 9755)."]}